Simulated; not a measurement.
{"formula": "Mg2ZrTa3N6", "space_group": "C2/m", "property": "orbital make-up of the electronic states", "method": {"name": "r²SCAN, with Löwdin's projections of the states", "program": "our DFT code", "known_error": "In our tests on 61 crystals, our DFT code and VASP agreed within 0.05 eV on a centre and 1 point on a share nine times in ten, but another choice of orbitals often changes a share by 10 to 60% of itself, and typically moves a centre by 0.1 eV, or by 0.3 for an early metal's d and 0.7 for a metal's p."}, "notes": ["Our DFT code projects the states on free atoms' orbitals, made orthogonal by Löwdin's method, and our own script averages over energy, so counts and shares are approximate.", "A shell's centre is the mean energy of the middle 80% of its filled states, over all its element's atoms, and its marks are the means around their 10% and 90% points. Its count includes its share of the bonds, so a formally empty shell has one too.", "What a shell has below the lowest energy that is counted, as in the 2s bands of N, O and F, is left out, so its count can be short.", "Energies are from the Fermi level, and states are counted down to −12 eV. A shell may have gaps between its marks, so its centre is a mean and needn't be a level. Weight in a distant band can pull a mark far out, and the centre too.", "Densities of states are of both spins, and are converged to about 5%, except beside narrow peaks and in dips. Those at the Fermi level are averaged over about 0.1 eV, so beside a steep edge they take in its tail.", "The rest of the states lies in shells that aren't named, such as most elements' outer s, or in no orbital, as between the atoms. Most metals' empty p shells aren't projected on, so their neighbours' counts and shares take in part of that weight.", "These states are calculated without spin–orbit coupling, which would split Ta 5d."], "values": {"filled_shells": {"Zr 4d": {"electrons_per_atom": 2.5, "centre_eV": -4.57, "lower_mark_eV": -7.4, "upper_mark_eV": -0.7}, "Ta 5d": {"electrons_per_atom": 3.2, "centre_eV": -4.44, "lower_mark_eV": -7.5, "upper_mark_eV": -0.5}, "N 2p": {"electrons_per_atom": 4.4, "centre_eV": -5.31, "lower_mark_eV": -7.4, "upper_mark_eV": -3.2}}, "states_at_the_fermi_level_per_eV_per_atom": 0.26, "mean_states_per_eV_per_atom_in_ranges_from_the_fermi_level": {"−1.5 to 0 eV": 0.23, "−0.3 to 0 eV": 0.28, "0 to 0.3 eV": 0.19, "0 to 1.5 eV": 0.24}, "shares_at_the_fermi_level_percent": {"Ta 5d": 66, "N 2p": 21, "Zr 4d": 10, "the rest": 4}, "states_at_the_fermi_level_per_eV_per_atom_of_its_element": {"Zr 4d": 0.3, "Ta 5d": 0.69, "N 2p": 0.11}}, "structure": {"cell": {"a": 5.336, "b": 9.266, "c": 5.466, "beta": 108.91}, "sites": [["Mg", "4g", 0, 0.3346, 0], ["Zr", "2a", 0, 0, 0], ["Ta", "2d", 0, 0.5, 0.5], ["Ta", "4h", 0, 0.1792, 0.5], ["N", "4i", 0.2519, 0, 0.7354], ["N", "8j", 0.2474, 0.3295, 0.753]], "relaxed_in": "r²SCAN", "starting_structure": "a calculated one from the Alexandria database"}, "ground_state": {"method": "r²SCAN", "program": "our DFT code", "energy_above_hull_meV_per_atom": 107, "magnetic_order": "none"}, "notes_on_the_results": {"notes": ["Within 1.5 eV of the Fermi level the density of states, per eV and atom and averaged over about 0.1 eV, is highest (0.42) at +1.30 eV. Within 1.5 eV of the Fermi level it is lowest (0.089) at +0.65 eV."]}, "run_times": {"this_property": ["Our DFT code, r²SCAN single point with density of states (12 atoms, 448 k-points, 2,925-point k-mesh for the density of states): 85 s on 16 vCPUs (Intel Xeon)."]}}